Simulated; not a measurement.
{"formula": "CsLuUS5", "space_group": "Cmcm", "property": "orbital make-up of the electronic states", "method": {"name": "r²SCAN+rVV10, with Löwdin's projections of the states", "program": "our DFT code", "known_error": "In our tests on 61 crystals, our DFT code and VASP agreed within 0.05 eV on a centre and 1 point on a share nine times in ten, but another choice of orbitals often changes a share by 10 to 60% of itself, and typically moves a centre by 0.1 eV, or by 0.3 for an early metal's d and 0.7 for a metal's p."}, "notes": ["Our DFT code projects the states on free atoms' orbitals, made orthogonal by Löwdin's method, and our own script averages over energy, so counts and shares are approximate.", "A shell's centre is the mean energy of the middle 80% of its filled states, over all its element's atoms, and its marks are the means around their 10% and 90% points. Its count includes its share of the bonds, so a formally empty shell has one too.", "Energies are from the valence-band top, and states are counted down to −12 eV, or −17 for Cs 5p, Lu 5d, U 6d and S 3p. A shell may have gaps between its marks, so its centre is a mean and needn't be a level. Weight in a distant band can pull a mark far out, and the centre too.", "In reality the 5f states of U are much changed by spin–orbit coupling and by correlation, which are left out, so their figures are only a rough guide.", "The shares of the highest filled and the lowest empty state are means over any states that are degenerate with them. Those within 0.3 eV can differ, since a flatter band nearby can outweigh that state.", "The rest of the states lies in shells that aren't named, such as most elements' outer s, or in no orbital, as between the atoms. Most metals' empty p shells aren't projected on, so their neighbours' counts and shares take in part of that weight.", "The empty d shell of Cs isn't projected on, so the other atoms' shares take in part of that weight.", "The d shells of Lu and U are wide enough to take in part of the neighbours' states, so their weight in the filled states can be too high.", "r²SCAN puts Lu's filled 4f levels too high, so their centre is too shallow.", "These states are calculated without spin–orbit coupling, which would split Cs 5p and Lu 4f.", "The remaining notes are on the crystal's structure and ground state.", "A partly filled 5f shell has several states in r²SCAN, and a calculation can end in one that is up to 0.1 eV per atom above the lowest, with another gap and another ranking of the magnetic orders.", "The ground state's moments on uranium are the spins alone, without the orbital moments that spin–orbit coupling brings. The real moments on uranium, and their order, may be quite different, or they may vanish.", "r²SCAN puts the filled 5f levels of uranium too high and the empty ones too low, so the real gap may be much wider than r²SCAN's.", "r²SCAN+rVV10 can choose the wrong magnetic order, or give one to a crystal that really has none."], "caution": "The crystal's structure or ground state is in some doubt; see the notes after the results.", "values": {"filled_shells": {"Cs 5p": {"electrons_per_atom": 6.0, "centre_eV": -8.66, "lower_mark_eV": -9.1, "upper_mark_eV": -8.2}, "Lu 5d": {"electrons_per_atom": 1.9, "centre_eV": null, "lower_mark_eV": null, "upper_mark_eV": -1.9}, "Lu 4f": {"electrons_per_atom": 14.0, "centre_eV": -4.44, "lower_mark_eV": -4.5, "upper_mark_eV": -4.4}, "U 6d": {"electrons_per_atom": 2.4, "centre_eV": null, "lower_mark_eV": null, "upper_mark_eV": -2.1}, "U 5f": {"electrons_per_atom": 2.9, "centre_eV": -0.88, "lower_mark_eV": -3.0, "upper_mark_eV": -0.1}, "S 3p": {"electrons_per_atom": 4.5, "centre_eV": -3.05, "lower_mark_eV": -5.2, "upper_mark_eV": -1.5}}, "shares_within_0.3_eV_of_the_valence_band_top_percent": {"U 5f": 87, "S 3p": 10, "U 6d": 2, "Lu 5d": 1, "the rest": 1}, "shares_within_0.3_eV_of_the_conduction_band_bottom_percent": {"U 5f": 83, "S 3p": 9, "U 6d": 4, "Lu 5d": 2, "the rest": 2}, "shares_of_the_highest_filled_state_percent": {"U 5f": 88, "S 3p": 11, "the rest": 1}, "shares_of_the_lowest_empty_state_percent": {"U 5f": 76, "S 3p": 10, "Lu 5d": 6, "U 6d": 4, "the rest": 4}}, "structure": {"cell": {"a": 3.942, "b": 20.894, "c": 10.369}, "sites": [["Cs", "4c", 0, 0.1615, 0.25], ["Lu", "4a", 0, 0, 0], ["U", "4c", 0, 0.3816, 0.25], ["S", "4c", 0, 0.9755, 0.25], ["S", "8f", 0, 0.2003, 0.6494], ["S", "8f", 0, 0.4137, 0.5118]], "relaxed_in": "r²SCAN+rVV10", "starting_structure": "a calculated one, made by putting other elements into a structure from the Materials Project or the Crystallography Open Database and relaxing it with the learned potential PET-OMat"}, "ground_state": {"method": "r²SCAN+rVV10", "program": "our DFT code", "energy_above_hull_meV_per_atom": 0, "magnetic_order": "antiferromagnetic"}, "notes_on_the_results": {"notes": ["Part of Lu 5d lies far down, among the s bands, which pull its lower mark down to −12.3 eV, and can pull its centre too, which comes out at −4.42 eV, so neither is given as a value.", "Part of U 6d lies far down, among the s bands, which pull its lower mark down to −13.1 eV, and can pull its centre too, which comes out at −5.08 eV, so neither is given as a value.", "The highest energy at which Cs 5p holds most of the states is −8.14 eV, and the next band begins 2.45 eV above that.", "The remaining notes are on the crystal's structure and ground state.", "The ground state's band edges weren't searched for again with spin–orbit coupling, so its gap with that may be too wide."]}, "run_times": {"this_property": ["Our DFT code, r²SCAN+rVV10 single point with density of states, with its SCF unconverged (32 atoms, 8×8×8 k-mesh, 14×14×14 k-mesh for the density of states, spin-polarised): 56 min on 32 vCPUs (Intel Xeon).", "Our DFT code, r²SCAN+rVV10 single point with density of states, out of memory (32 atoms, 8×8×8 k-mesh, 14×14×14 k-mesh for the density of states, spin-polarised): 4 s on 32 vCPUs (Intel Xeon).", "Our DFT code, r²SCAN+rVV10 single point with density of states (32 atoms, 8×8×8 k-mesh, 14×14×14 k-mesh for the density of states, spin-polarised): 1.9 h on 32 vCPUs (Intel Xeon).", "Together these used 92 vCPU-hours."]}}